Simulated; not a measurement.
{"property": "capture of carriers at a defect's level", "host": "α-Al₂O₃", "formula": "Al2O3", "space_group": "R-3c", "defect": "a vacancy of O next to an interstitial H", "symbol": "v_O–H_i", "level": "(+1/0)", "series": ["Capture at the levels of v_O–H_i in α-Al₂O₃", "Capture at the (+1/0) level of v_O in α-Al₂O₃, alone and with a neighbouring defect", "Capture at the (+1/0) level of H_i in α-Al₂O₃, alone and with a neighbouring defect"], "method": "Every value is calculated by DFT, and not measured, in our plane-wave PAW DFT code. Each is under its method's name: the screened hybrid HSE06; DD-r²SCAN, which is r²SCAN with a share of 1/ε∞ = 0.322 of unscreened exact exchange; the middle-range hybrid HISS; or plain r²SCAN, whose gap is too narrow. The cell has 190 sites, on r²SCAN's lattice, with one mean-value k-point and smooth cutoffs centred on 510 eV (HSE06 and HISS) and 540 eV (DD-r²SCAN and r²SCAN). Each charge's start came from a search of many sites, shapes and spins in r²SCAN and HSE06, on an earlier build. HSE06 relaxed those starts. To find two states that a downhill path joins, one charge's structure is then given the other charge and relaxed. Each method relaxed both states at those spins, and followed each along the line through the minima, with closed shells kept unpolarised. Lower electronic states were searched for at both minima's structures, and not at the other points. The points take a looser SCF tolerance than the default, which moved a test's energy by under 0.2 meV. Where the carrier leaves its orbital on the defect, the difference of the two curves is extended as a straight line. Levels have Kumagai and Oba's correction (Phys. Rev. B 89, 195205), and count from that method's own band edges. The ions beyond the cell are added, as a second vibration that a point charge displaces, to the relaxation energies, Huang–Rhys factors, light, barriers and cross-sections. Cross-sections follow Alkauskas, Yan and Van de Walle (Phys. Rev. B 90, 075202), on each method's anharmonic curves. All take HSE06's electron–phonon coupling with the bands within 26 meV of the edge, uncorrected for the cell's charge, and a point charge's Sommerfeld factor at HSE06's harmonic mean mass. That analysis is by our own code. There is no spin–orbit coupling, dispersion term, vibrational entropy or narrowing of the gap by vibrations.", "lab_check": {"result": "This kind missed most of the marks that were set before it was compared with measurements. Only its levels passed. The figures are HSE06's, mostly for Si, Ge and GaN, and no gate oxide or silicon nitride was checked.", "levels": "Passed in HSE06 and DD-r²SCAN, and missed in the other two. 55 of 57 were found, and missed by 0.13 eV on average (10% of the gap), and by up to 0.67. DD-r²SCAN's missed by 0.13, HISS's by 0.18 and r²SCAN's by 0.28. Differences within a host missed by 0.14 eV, which is 90% of their mean size, though those over 0.2 eV had the right sign in 93% of pairs. The only three in oxides (Ga₂O₃ and ZnO) were all about 0.4 eV too shallow (34 to 71% of their depth). HSE06's gaps of GaN and AlN are 8% too narrow, and the other hybrids' 5 to 16% too wide. Oxides' gaps may be further off.", "relaxation_energies": "Missed. 20 were too large by 0.17 eV on average (53% of the measured mean), as an offset and not a factor, and the other hybrids' were larger still. In GaN about 0.07 eV of that comes from how the measured ones are defined. Changes within a host were good to 28%, and those over 0.1 eV had the right sign in 96% of pairs. Ten phonon energies were 37% too low, largely as they leave out the ions beyond the cell.", "light": "Missed. All 16 energies were too low, by 0.45 eV on average (17%; DD-r²SCAN's missed by 12% and HISS's by 11%) and by up to 1.3 in ZnO, though changes over 0.2 eV within a host all had the right sign. Ten widths in GaN were within 11% on average, but their order was unreliable.", "cross_sections": "Missed badly. 30 of 44 got a value. The 16 that release under three times their relaxation energy were off by a median factor of 10, and by up to 10⁵. The other 14 were off by a median factor of about 6,000, and by up to 10¹⁰ or more, nearly all too low, as were all 7 at attractive centres.", "barriers": "Missed. The cross-sections' own had a value for only 11, which missed by 0.02 eV on average, or as much as their size. Of the 16 classical barriers on the curves, 8 were under 0.1 eV, and the rest were 0.12 to 2.3 eV. So a high barrier or a small cross-section here doesn't show that the real capture is slow."}, "known_error": "A random sample, of 69 levels of 25 defects, was repeated in HSE06 in a cell about twice as large, at one k-point. In gaps over 2 eV the levels moved by 0.3% of the gap on average, the relaxation energies by 1.5% of their mean and the barriers by 5% of theirs. In narrower gaps those were 1.3%, 7% and 27%, the last mostly in a few cases. Cross-sections typically moved under twofold, but at worst by over 10⁵ (in Ge). By the later, fuller set of those repeats, about one in nine distances between the minima, and one in seven Huang–Rhys factors, moved by 10% or more. Searching 26 crossings in all coordinates changed their barriers by about 20% of their mean, and lowered 5 by over 0.1 eV. In a small cell, VASP's HSE06 repeated 172 sums of the two relaxation energies to 0.3% of their mean in the wider gaps, and to 0.5% in the narrower. In one more it ended in another electronic state, and was 55% higher. A barrier that rests on an extended curve is rough. Searching 61 defects again, with three times the random moves, found a lower state at 7 of their 183 stable charges (4%).", "definitions": "Q is the mass-weighted distance along the straight line from the higher charge's minimum (x = 0) to the lower's (x = 1). A charge's relaxation energy is its energy at the other's structure above its own minimum. Its phonon energy is from the cell's curvature along Q about that minimum, and its Huang–Rhys factor counts the phonons in its relaxation. A barrier on the curves is the least classical energy at which the two states meet, with the carrier at its band's edge. Tunnelling or a crossing off the line can make a real activation energy far lower, and a repulsive centre's field adds to it. Marcus's is (released − λ)²/4λ, for the mean relaxation energy λ, where the two are within twofold. A capture is inverted if it releases more than the final charge's relaxation energy. Light's energies are vertical ones, between the level and that band's edge. They're given where they lie in the gap and both charges keep the carrier on the defect, and don't show that it glows. A width is at half height, for a Gaussian. It takes one vibration along the line for all those in the cell, and so is narrower than they would give wherever soft and stiff ones both take part. A cross-section is for direct capture by many phonons alone, into one final structure, and is the coefficient over √(3kT/m), with the density-of-states mass. It leaves out capture through excited or hydrogen-like states, other vibrations, Auger capture and light, so a real one can be far larger. The carrier is taken to be in its band, though many oxides trap holes by themselves. A host's atom between the sites, with an empty site beside it, has sometimes just swung aside by about 1 Å, with its bonds whole. A small v is a vacancy.", "notes_with_values_in_HSE06_unless_they_name_another_method": ["Some of these results are doubtful; see the notes after them."], "band_gap_eV": {"HSE06": 8.11, "DD-r²SCAN": 10.15, "HISS": 9.45, "r²SCAN": 7.15}, "level_above_valence_band_eV": {"HSE06": 7.02, "DD-r²SCAN": 8.13, "HISS": 7.78, "r²SCAN": 6.19}, "distance_between_the_minima_u½Å": {"HSE06": 1.97, "DD-r²SCAN": 2.03, "HISS": 2.04, "r²SCAN": 1.98}, "longest_move_of_an_atom_Å": {"HSE06": 0.42, "DD-r²SCAN": 0.46, "HISS": 0.45, "r²SCAN": 0.43}, "part_of_each_relaxation_energy_from_ions_beyond_the_cell_eV": 0.39, "states": [{"charge": 1, "net_spin_μB": 0, "structure_in_HSE06": "One H lies on a 4-fold site of O, with 4 Al at 1.91 to 2.16 Å.", "relaxation_energy_eV": {"HSE06": 2.03, "DD-r²SCAN": 2.2, "HISS": 2.21, "r²SCAN": 2.04}, "phonon_energy_meV": {"HSE06": 60, "DD-r²SCAN": 61, "HISS": 61, "r²SCAN": 60}, "Huang_Rhys_factor": {"HSE06": 31.0, "DD-r²SCAN": 33.0, "HISS": 33.0, "r²SCAN": 31.0}}, {"charge": 0, "net_spin_μB": 1, "structure_in_HSE06": "One H lies between the sites, with 2 Al at 1.65 to 1.81 Å. A 4-fold site of O is empty, 0.41 Å from the H.", "relaxation_is_a_rough_one_from_an_extended_curve_in": "HSE06 and r²SCAN", "relaxation_energy_eV": {"HSE06": 1.65, "DD-r²SCAN": 1.75, "HISS": 1.76, "r²SCAN": 1.63}, "phonon_energy_meV": {"HSE06": 59, "DD-r²SCAN": 62, "HISS": 61, "r²SCAN": 59}, "Huang_Rhys_factor": {"HSE06": 25.0, "DD-r²SCAN": 26.0, "HISS": 26.0, "r²SCAN": 24.0}}], "electron_capture": {"reaction": "v_O–H_i(+1) + e⁻ → v_O–H_i(0)", "centre": "attractive", "energy_released_eV": {"HSE06": 1.1, "DD-r²SCAN": 2.02, "HISS": 1.66, "r²SCAN": 0.97}, "barrier_rests_on_an_extended_curve_in": "HSE06, DD-r²SCAN and r²SCAN", "barrier_on_the_curves_eV": {"HSE06": 0.06, "DD-r²SCAN": 0.02, "HISS": 0.0, "r²SCAN": 0.09}, "Marcus's_barrier_eV": {"HSE06": 0.07, "DD-r²SCAN": 0.0, "HISS": 0.01, "r²SCAN": 0.1}, "emitted_light_eV": {"DD-r²SCAN": 0.26}, "absorbed_light_that_frees_the_carrier_eV": {"HSE06": 3.13, "DD-r²SCAN": 4.22, "HISS": 3.87, "r²SCAN": 3.0}, "doubts_on_the_cross_section": "A value over 1.1e-13 cm² passes what s-wave scattering allows at 300 K, so it only shows that the capture is very fast.", "direct_multiphonon_cross_section_at_300_K_cm²": {"HSE06": 3.1e-14, "DD-r²SCAN": 1.4e-13, "HISS": 1.8e-13, "r²SCAN": 1.4e-14}, "its_range_among_the_hybrids_in_decades": 0.8, "in_HSE06": {"coupling_eV_per_u½Å": 0.065, "coupling_taken_at": "v_O–H_i(0)", "Sommerfeld_factor_at_300_K": 10.0, "coefficient_at_300_K_cm³_per_s": 5.9e-07, "cross_section_cm²": {"150 K": 5.6e-14, "450 K": 2.4e-14}, "its_activation_energy_near_300_K_eV": -0.02}}, "hole_capture": {"reaction": "v_O–H_i(0) + h⁺ → v_O–H_i(+1)", "centre": "neutral", "energy_released_eV": {"HSE06": 7.02, "DD-r²SCAN": 8.13, "HISS": 7.78, "r²SCAN": 6.19}, "barrier_on_the_curves_eV": {"HSE06": "over 2.5", "DD-r²SCAN": "over 2.5", "HISS": "over 2.5", "r²SCAN": "over 2.5"}, "Marcus's_barrier_eV": {"HSE06": "over 2.5", "DD-r²SCAN": "over 2.5", "HISS": "over 2.5", "r²SCAN": "over 2.5"}, "emitted_light_eV": {"HSE06": 4.99, "DD-r²SCAN": 5.93, "HISS": 5.57, "r²SCAN": 4.15}, "its_width_at_0_K_eV": {"HSE06": 0.88, "DD-r²SCAN": 0.91, "HISS": 0.91, "r²SCAN": 0.88}, "absorbed_light_that_frees_the_carrier_eV": {"DD-r²SCAN": 9.89}, "doubts_on_the_cross_section": "In HSE06 the capture releases over three times its relaxation energy, where one vibration gives far too little, and other routes usually take over.", "direct_multiphonon_cross_section_at_300_K_cm²": {"HSE06": "under 1e-24", "DD-r²SCAN": "under 1e-24", "HISS": "under 1e-24", "r²SCAN": "under 1e-24"}, "in_HSE06": {"coupling_eV_per_u½Å": 0.1, "coupling_taken_at": "v_O–H_i(0)", "Sommerfeld_factor_at_300_K": 1.0}}, "agreement_between_methods": {"the_level_lies": {"in the gap's upper half": "HSE06, DD-r²SCAN, HISS and r²SCAN"}, "the_lower_barrier_on_the_curves_is": {"the electron's": "HSE06, DD-r²SCAN, HISS and r²SCAN"}, "the_electron's_capture_is": {"not inverted": "HSE06, HISS and r²SCAN", "inverted": "DD-r²SCAN"}, "the_hole's_capture_is": {"inverted": "HSE06, DD-r²SCAN, HISS and r²SCAN"}, "range_of_λ_among_the_hybrids_as_percent_of_its_mean": 7}, "atoms_in_HSE06": {"orbital_that_takes_the_carrier": "By Löwdin's projections at x = 0.5 and one k-point, which can make like atoms differ, it has 33% on Al1 (mostly p), 16% on Al2 (mostly s), 14% on Al3 (mostly p) and 7% on O3 (mostly p), and 1% on the half of the atoms that is furthest from the defect.", "bonds_and_near_distances_that_change_most_Å_from_+1_to_0": ["Al4–H1 2.162 → 1.808", "Al2–H1 1.913 → 1.649", "Al3–Al1 2.937 → 2.720", "Al2–Al4 2.938 → 2.789", "O2–Al3 1.958 → 2.071", "Al4–Al1 3.708 → 3.605", "Al5–O3 2.010 → 1.909", "Al6–O3 1.890 → 1.802", "O1–Al4 1.957 → 2.045"], "shortest_distances_between_a_vacancy's_neighbours_Å": ["Al–Al 2.78 → 2.77 (2.65 in the perfect crystal)", "Al–Al 2.94 → 2.72 (2.79 in the perfect crystal)", "Al–Al 2.94 → 2.79 (2.79 in the perfect crystal)", "Al–Al 3.41 → 3.44 (3.22 in the perfect crystal)", "Al–Al 3.71 → 3.60 (3.50 in the perfect crystal)", "Al–Al 3.71 → 3.67 (3.50 in the perfect crystal)"], "columns": "atom | place at x = 0, in Å from the defect's middle | move to x = 1, in Å | moments at x = 0 and 1, in μB | Bader charges likewise", "nearest_atoms": ["H1 | -0.06 0.00 0.00 | 0.10 -0.25 0.32 | 0.00 0.09 | -0.81 -0.86", "Al1 | -0.92 1.44 -0.91 | 0.08 -0.02 -0.01 | 0.00 0.27 | 2.56 2.03", "Al2 | -0.92 -1.44 0.91 | 0.03 -0.02 0.04 | 0.00 0.08 | 2.56 2.54", "Al3 | 1.60 0.01 -1.39 | -0.11 0.09 0.01 | 0.00 0.16 | 2.58 2.49", "Al4 | 1.60 -0.01 1.39 | -0.10 -0.07 -0.02 | 0.00 0.04 | 2.58 2.57", "O1 | 2.19 1.22 -0.01 | 0.02 0.02 0.00 | 0.00 0.03 | -1.73 -1.74", "O2 | 2.19 -1.23 0.01 | 0.01 -0.02 0.01 | 0.00 0.01 | -1.73 -1.73", "O3 | 0.59 1.36 -2.14 | 0.03 0.08 -0.18 | 0.00 0.09 | -1.73 -1.78", "O4 | 0.59 -1.36 2.14 | 0.02 -0.07 0.14 | 0.00 0.03 | -1.73 -1.74", "Al5 | -0.87 1.37 -3.52 | 0.03 0.03 -0.02 | 0.00 0.01 | 2.59 2.59", "Al6 | 1.52 2.75 -3.01 | 0.02 0.05 -0.05 | 0.00 0.01 | 2.59 2.59"]}, "curves_in_HSE06": {"columns": "x | Q in u½Å | the cell's energy in eV above its own minimum, of v_O–H_i(+1) | of v_O–H_i(0). Brackets mark a point that the curve leaves out, as one charge's electrons are changing their state there or before it, and a dash one that wasn't obtained.", "points": ["-1.20 | -2.37 | 2.615 | –", "-0.90 | -1.76 | 1.411 | –", "-0.59 | -1.17 | 0.607 | –", "-0.29 | -0.57 | 0.144 | (1.384)", "0.00 | 0.00 | 0.000 | (1.149)", "0.25 | 0.49 | 0.103 | 0.733", "0.50 | 0.98 | 0.411 | 0.355", "0.75 | 1.48 | 0.921 | 0.096", "1.00 | 1.97 | 1.635 | 0.000", "1.31 | 2.57 | 2.798 | 0.165", "1.58 | 3.11 | 4.103 | 0.616", "1.86 | 3.67 | 5.715 | 1.411", "2.15 | 4.24 | 7.670 | 2.607"]}, "host_crystal": {"primitive_cell_Å": ["-4.7596 0.0000 0.0000", "2.3798 -4.1219 0.0000", "-2.3798 1.3740 4.3321"], "supercell_matrix": [[-2, -3, -1], [0, 2, -1], [3, 0, -1]], "nearest_image_Å": 12.7, "means_over_directions_in_r²SCAN": {"optical_permittivity": 3.1, "static_permittivity": 10.1, "mean_longitudinal_optical_phonon_meV": 108}, "masses_of_one_band_and_valley_in_HSE06": {"electron": {"density_of_states": 0.38, "harmonic_mean": 0.38}, "hole": {"density_of_states": 2.1, "harmonic_mean": 0.9}}}, "notes_on_the_results": {"notes_with_values_in_HSE06_unless_they_name_another_method": ["v_O–H_i(0) is never the lowest charge (a negative U), by at least 0.05 eV: +1 and -1 are equal at 6.97 eV from the valence band's edge."]}, "run_times": ["HSE06 relaxation and search for lower electronic states in our DFT code, 3 runs (190 atoms): 20 to 28 s each on one H100.", "HSE06 in our DFT code: both charges' relaxations, the points of both curves, and the searches for lower electronic states (190 atoms): 127 s on one H100.", "HSE06 relaxation of the perfect supercell, and band edges in the primitive cell, in our DFT code (190 atoms): 22 s on one H200.", "HSE06 electron–phonon couplings with the band edges in our DFT code (190 atoms): 128 s on one H100.", "DD-r²SCAN in our DFT code: both charges' relaxations, the points of both curves, and the searches for lower electronic states (190 atoms): 173 s on one H100.", "DD-r²SCAN relaxation of the perfect supercell, and band edges in the primitive cell, in our DFT code (190 atoms): 14 s on one H200.", "HISS in our DFT code: both charges' relaxations, the points of both curves, and the searches for lower electronic states (190 atoms): 170 s on one H100.", "HISS relaxation of the perfect supercell, and band edges in the primitive cell, in our DFT code (190 atoms): 28 s on one H200.", "r²SCAN in our DFT code: both charges' relaxations, the points of both curves, and the searches for lower electronic states (190 atoms): 649 s on 32 vCPUs (AMD EPYC 9755).", "r²SCAN relaxation of the perfect supercell, and band edges in the primitive cell, in our DFT code (190 atoms): 12 s on 32 vCPUs (AMD EPYC)."]}